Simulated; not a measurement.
{"film": "amorphous In–Zn oxide (In:Zn = 1:2)", "defect": "one H in an oxygen vacancy", "method": "Plane-wave PAW DFT in VASP 6.6.1, with the potentials In_d, Ga_d_GW, Zn, O and H, at 450 eV, in a periodic amorphous cell of about 72 metal atoms, made self-consistent at the one k-point (¼, ¼, ¼). Each run begins with a rough one in PBEsol, which in a charged cell gives a BRMIX warning, as it starts from neutral atoms. Every run is a single point at a structure that r²SCAN relaxed in our DFT code, in a cell that a learned potential had quenched. A defect's structure is a minimum from a search about one site. It needn't be the lowest there, nor its charge the stable one. The cell has one defect for about 100 O, and a uniform background cancels any charge. Its O are matched to the perfect film's by the least movement, which also names any vacant site, and a distance from the defect is from the nearest of that site and its H. r²SCAN and LAK are meta-GGAs, and HSE06 is a screened hybrid. A hyperfine coupling, as ESR or ENDOR sees it, is between the cell's one unpaired electron and a nucleus, with the atoms at rest, scalar relativity and no spin–orbit coupling. It has an isotropic (Fermi contact) part and a dipolar one, and its principal values include both. The core's polarisation is included for O, and left out for the metals. The nuclear g-factors are 5.586 for ¹H, −0.758 for ¹⁷O, 1.231 for ¹¹⁵In, 1.344 for ⁶⁹Ga and 0.350 for ⁶⁷Zn, from PySCF's table. An atom's spin is that within its own sphere, so the atoms' spins add up to less than one, and H's small sphere holds only about 37% of a neutral H atom's. The spread is the share of the atoms over which the spin lies, by the participation ratio of their spins' sizes. The pattern's standard deviation is that in field of all the ESR lines together, resolved splittings included, from the couplings of all the cell's In, Ga and H, taken as those isotopes, over all directions, at a g of 2 and in a much greater field. It isn't one line's width, and where one nucleus gives most of it, ESR may see separate lines. In, Ga and Zn count as bonded to O within 2.65, 2.35 and 2.5 Å, and to H within 2.45, 2.2 and 2.25, and H to O within 1.3.", "film's_making": "The film is modelled by 7 cubic, periodic and stoichiometric cells of 156 atoms, with no surface and no hydrogen of their own. A learned potential cooled each from a melt, at 10 K/ps from 1,900 to 700 K, at no pressure. 1 more of this film's cells was dropped for beginning to crystallise. r²SCAN relaxed the cells to zero pressure, though a cube keeps a shear stress of about 1 GPa, and aged them: it put a vacancy (neutral, and +2) or a proton at each O, or a hydride beside each metal atom, relaxed, undid that and relaxed again, and kept any form that was over 0.04 eV lower with no O–O or metal–metal bond. A wider search can still find lower ones. A sputtered or ALD film isn't made so, and its structure may differ.", "known_errors": "Such a form is almost never the stable one, and many sites have none. Of about 2,100, 99% lay over the mean of the two neighbouring charges in HSE06, and a neutral H atom by 1.7 to 3.2 eV. In eight small radicals in r²SCAN, each element's largest principal values were on average within 3% of those of PySCF with all electrons. In another, whose spin lies in a p orbital of O, r²SCAN's isotropic part there was 50% too large, and HSE06's 4%. At a Zn with spin in its d shell, the core's term that is left out can exceed the isotropic coupling. In six defects' cells in r²SCAN, four k-points moved the largest isotropic coupling by at most 3%, though in three the gap closed, so a larger cell, which wasn't tried, might not hold the electron so. LAK's and HSE06's values are at r²SCAN's structure, and would differ at their own. No second code has repeated a film.", "lab_check": "Against the largest principal values at ten nuclei, of interstitial Zn in ZnSe, H in CaF₂, muonium in MgO and the radicals ZnH, GaO and InO, HSE06's median miss was 5%, with eight within 30%, which passes our bars of 15% and three quarters. r²SCAN's was 5%, and LAK's 6%. But the only Ga and In among them, in GaO and InO, were 46 and 68% too small in HSE06, 30 and 44% in r²SCAN, and 10 and 12% in LAK. We found no measured coupling of a vacancy, or in a film.", "series": "Hyperfine couplings: single H atoms in oxygen vacancies in amorphous In–Zn oxide (In:Zn = 1:2)", "cell": {"name": "cell 1, site 154", "atoms_with_no_defect": "In24 Zn48 O84", "side_Å": 12.46, "film's_density_g/cm³": 6.17}, "charge": "0", "hydrogen_is": "H on metal", "metals_about_the_vacant_site_in_the_perfect_film": "In2Zn2", "atoms_within_4_Å_of_the_defect_or_described_below,_by_their_numbers_in_this_cell,_xyz_in_Å": "the vacant site: 1.42 0.23 -1.39; H 155: 0.00 0.00 0.00; Zn 65: -0.14 0.27 1.73; Zn 45: -1.67 -0.27 -0.50; Zn 66: 2.88 -0.83 -1.95; In 14: 0.57 1.31 -2.83; In 4: 2.70 1.52 -0.14; O 92: -1.17 1.33 -1.69; Zn 38: 0.38 -2.38 -0.45; O 114: 2.27 -1.94 -0.54; O 126: 0.27 -2.01 1.52; O 95: 2.09 0.47 1.61; O 100: -2.20 -0.56 1.46; O 129: -0.75 2.20 1.53; O 113: -1.29 -2.10 -1.32; O 85: 4.28 0.15 -1.03; Zn 24: -0.80 2.80 -0.36; O 139: 3.09 2.80 -2.03; O 99: 2.03 1.15 -4.36; O 84: 1.27 3.10 0.03; O 115: -0.34 -0.27 -4.09; O 72: 3.11 -1.30 -3.78; In 15: 2.35 -1.72 1.60; Zn 33: 1.49 -0.69 -4.84; In 16: -1.68 -2.64 1.88; O 125: 0.34 3.39 -3.07; O 104: -3.51 -0.08 -1.32; Zn 54: -1.06 -1.90 -3.27; O 137: -0.18 0.44 3.79; In 22: -3.15 1.83 -2.43", "about_this_form": ["A wider search in r²SCAN has since found a lower form at this site and charge.", "In r²SCAN this form's highest filled level lies over the conduction edge or within 0.3 eV of it, so in a larger cell the band may take its electrons."], "electrons": "one more than O²⁻, OH⁻, H⁻ and H₂ need", "spin's_spread": {"r²SCAN": 0.098, "LAK": 0.09, "HSE06": 0.078}, "atom_with_the_most_spin_in_its_sphere": {"r²SCAN": "In 14", "LAK": "In 14", "HSE06": "In 14"}, "nuclei,_which_are_any_H_and_the_atoms_with_the_most_spin_or_contact_density": [{"nucleus": "¹H of atom 155", "neighbours_(and_how_many_O_each_metal_has)": "Zn at 1.75 Å (5 O), Zn at 1.77 Å (4 O); nearest O at 2.44 and 2.54 Å", "spin_in_s,_p_and_d": {"r²SCAN": "0.035 0.000 0.000", "LAK": "0.029 0.000 0.000", "HSE06": "0.026 0.000 0.000"}, "isotropic_coupling_MHz": {"r²SCAN": 138, "LAK": 112, "HSE06": 101}, "principal_values_MHz": {"r²SCAN": [136, 137, 141], "LAK": [110, 111, 115], "HSE06": [98, 99, 105]}}, {"nucleus": "¹¹⁵In of atom 14", "neighbours": "O at 2.09, 2.11, 2.12 and 2.22 Å; nearest metal Zn at 2.99 Å", "from_the_defect_Å": 1.99, "in_the_perfect_film": "O at 2.09, 2.09, 2.13, 2.13 and 2.18 Å; nearest metal Zn at 2.99 Å", "moved_from_there_Å": 0.18, "spin_in_s,_p_and_d": {"r²SCAN": "0.047 0.055 0.010", "LAK": "0.050 0.064 0.010", "HSE06": "0.058 0.059 0.012"}, "isotropic_coupling_MHz": {"r²SCAN": 1425, "LAK": 1456, "HSE06": 1589}, "principal_values_MHz": {"r²SCAN": [1364, 1368, 1543], "LAK": [1387, 1389, 1591], "HSE06": [1521, 1523, 1723]}}, {"nucleus": "¹⁷O of atom 99", "neighbours_(and_how_many_O_each_metal_has)": "Zn at 1.96 Å (4 O), Zn at 1.98 Å (4 O), Zn at 2.01 Å (5 O), In at 2.12 Å (4 O)", "from_the_defect_Å": 3.17, "in_the_perfect_film": "Zn at 1.95 Å (4 O), Zn at 1.96 Å (4 O), Zn at 2.00 Å (5 O), In at 2.13 Å (5 O)", "moved_from_there_Å": 0.08, "spin_in_s,_p_and_d": {"r²SCAN": "0.005 0.046 0.000", "LAK": "0.005 0.050 0.000", "HSE06": "0.005 0.048 0.000"}, "isotropic_coupling_MHz": {"r²SCAN": -42.0, "LAK": -43.6, "HSE06": -45.1}, "principal_values_MHz": {"r²SCAN": [-32.9, -33.0, -60.0], "LAK": [-34.3, -34.5, -62.0], "HSE06": [-35.4, -35.4, -64.6]}}, {"nucleus": "⁶⁷Zn of atom 66", "neighbours": "O at 1.90, 1.91 and 1.94 Å; nearest metal In at 2.97 Å", "from_the_defect_Å": 1.89, "in_the_perfect_film": "O at 1.91, 1.94, 1.96 and 2.02 Å; nearest metal Zn at 2.80 Å", "moved_from_there_Å": 0.14, "spin_in_s,_p_and_d": {"r²SCAN": "0.014 0.023 0.012", "LAK": "0.013 0.025 0.013", "HSE06": "0.016 0.025 0.011"}, "isotropic_coupling_MHz": {"r²SCAN": 62.5, "LAK": 56.0, "HSE06": 67.7}, "principal_values_MHz": {"r²SCAN": [55.9, 57.9, 73.7], "LAK": [48.3, 50.6, 69.1], "HSE06": [61.0, 62.7, 79.5]}}, {"nucleus": "¹¹⁵In of atom 4", "neighbours": "O at 2.13, 2.13, 2.14, 2.28 and 2.31 Å; nearest metal Zn at 2.97 Å", "from_the_defect_Å": 2.2, "in_the_perfect_film": "O at 2.13, 2.15, 2.16, 2.16, 2.31 and 2.34 Å; nearest metal Zn at 2.99 Å", "moved_from_there_Å": 0.05, "spin_in_s,_p_and_d": {"r²SCAN": "0.019 0.019 0.007", "LAK": "0.019 0.022 0.007", "HSE06": "0.024 0.021 0.007"}, "isotropic_coupling_MHz": {"r²SCAN": 579, "LAK": 521, "HSE06": 669}, "principal_values_MHz": {"r²SCAN": [554, 554, 629], "LAK": [492, 492, 579], "HSE06": [639, 640, 728]}}, {"nucleus": "¹⁷O of atom 139", "neighbours_(and_how_many_O_each_metal_has)": "Zn at 2.05 Å (5 O), In at 2.18 Å (5 O), In at 2.25 Å (6 O), In at 2.31 Å (5 O)", "from_the_defect_Å": 3.13, "in_the_perfect_film": "Zn at 2.03 Å (5 O), In at 2.16 Å (5 O), In at 2.22 Å (6 O), In at 2.34 Å (6 O)", "moved_from_there_Å": 0.02, "spin_in_s,_p_and_d": {"r²SCAN": "0.004 0.039 0.000", "LAK": "0.004 0.042 0.000", "HSE06": "0.005 0.040 0.000"}, "isotropic_coupling_MHz": {"r²SCAN": -37.0, "LAK": -38.5, "HSE06": -41.0}, "principal_values_MHz": {"r²SCAN": [-29.4, -29.5, -52.2], "LAK": [-30.7, -30.8, -53.9], "HSE06": [-32.7, -33.0, -57.3]}}, {"nucleus": "¹¹⁵In of atom 22", "neighbours": "O at 2.07, 2.15, 2.17, 2.17 and 2.24 Å; nearest metal Zn at 2.85 Å", "from_the_defect_Å": 4.38, "in_the_perfect_film": "O at 2.07, 2.14, 2.15, 2.20, 2.25 and 2.60 Å; nearest metal Zn at 2.83 Å", "moved_from_there_Å": 0.07, "spin_in_s,_p_and_d": {"r²SCAN": "0.001 0.000 0.000", "LAK": "0.001 0.000 0.000", "HSE06": "0.001 0.000 0.000"}, "isotropic_coupling_MHz": {"r²SCAN": 35.6, "LAK": 25.8, "HSE06": 34.2}, "principal_values_MHz": {"r²SCAN": [34.6, 34.9, 37.1], "LAK": [24.7, 25.1, 27.7], "HSE06": [33.1, 33.3, 36.2]}}], "ESR_pattern's_standard_deviation_mT": {"whole": {"r²SCAN": 158.3, "LAK": 159.1, "HSE06": 177.3}, "without_the_nucleus_that_adds_most": {"r²SCAN": 60.1, "LAK": 53.9, "HSE06": 69.0}}, "run_times": ["r²SCAN single point with spin, and hyperfine couplings, in VASP (156 atoms): 2,312 s on 16 vCPUs (AMD EPYC).", "LAK single point with spin, and hyperfine couplings, in VASP (156 atoms): 1,943 s on 16 vCPUs (AMD EPYC).", "HSE06 single point with spin, and hyperfine couplings, in VASP (156 atoms): 2,225 s on 32 vCPUs (Intel Xeon)."]}